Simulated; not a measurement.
{"film": "amorphous In–Ga–Zn oxide (In:Ga:Zn = 2:1:2)", "defect": "two H in an oxygen vacancy", "method": "Plane-wave PAW DFT in VASP 6.6.1, with the potentials In_d, Ga_d_GW, Zn, O and H, at 450 eV, in a periodic amorphous cell of about 72 metal atoms, made self-consistent at the one k-point (¼, ¼, ¼). Each run begins with a rough one in PBEsol, which in a charged cell gives a BRMIX warning, as it starts from neutral atoms. Every run is a single point at a structure that r²SCAN relaxed in our DFT code, in a cell that a learned potential had quenched. A defect's structure is a minimum from a search about one site. It needn't be the lowest there, nor its charge the stable one. The cell has one defect for about 100 O, and a uniform background cancels any charge. Its O are matched to the perfect film's by the least movement, which also names any vacant site, and a distance from the defect is from the nearest of that site and its H. r²SCAN and LAK are meta-GGAs, and HSE06 is a screened hybrid. A quadrupole coupling, as NMR sees it, is C_Q = eQV_zz/h, where V_zz is the largest principal value in size of the electric field gradient at the nucleus, with the atoms at rest and no spin. η is that tensor's asymmetry, from 0 to 1, and near 1 the sign of C_Q means little. Q is 2.85783 for ²H, −25.58 for ¹⁷O, 772 for ¹¹⁵In, 107 for ⁷¹Ga and 122 for ⁶⁷Zn, in mb (Pyykkö, Mol. Phys. 116, 1328, 2018), the last good to 8%. The cores are frozen, so their polarisation is left out. The atoms described are any H, any hydroxyl's O, the nearest metal to any H on metal and, where electrons are trapped, the nearby metal or pair of metals whose spheres gain most s electrons in r²SCAN. Beside an H, those must also match the metals that hold the electrons in our DFT code. If that leaves no O or no metal, the most changed one is added, which is that within 4 Å whose 1s level the defect moves most, up or down. In, Ga and Zn count as bonded to O within 2.65, 2.35 and 2.5 Å, and to H within 2.45, 2.2 and 2.25, and H to O within 1.3.", "film's_making": "The film is modelled by 7 cubic, periodic and stoichiometric cells of 161 atoms, with no surface and no hydrogen of their own. A learned potential cooled each from a melt, at 10 K/ps from 1,900 to 700 K, at no pressure. 1 more of this film's cells was dropped for beginning to crystallise. r²SCAN relaxed the cells to zero pressure, though a cube keeps a shear stress of about 1 GPa, and aged them: it put a vacancy (neutral, and +2) or a proton at each O, or a hydride beside each metal atom, relaxed, undid that and relaxed again, and kept any form that was over 0.04 eV lower with no O–O or metal–metal bond. A wider search can still find lower ones. A sputtered or ALD film isn't made so, and its structure may differ.", "known_errors": "Against PySCF's r²SCAN with all electrons in 11 small molecules, the gradients at In, Ga and Zn were on average 10 to 12% too small with the usual potentials, and 2 to 4% with semicore ones, which free the next s and p shells. With either they were about 4% too small at O, and 3% too large at H. In four cells of amorphous InGaZnO₄, semicore potentials raised In's by 10%, Ga's by 9% and Zn's by 4%. No value here is corrected for that. In five defects' cells with the usual potentials, a cutoff of 600 eV or four k-points moved an element's in r²SCAN by under 1% on average. No larger cell was tried, and no second code has repeated a film.", "lab_check": "Against seven measured couplings of Zn, Ga and O in crystalline oxides and hydroxides, r²SCAN's median miss was 20%, which misses our bar of 15%, LAK's 20% and HSE06's 18%. r²SCAN's were 20 to 26% too small at three Ga, 43% at the one Zn, and up to 17% too large at three O. With semicore potentials, which we tried afterwards, its median miss was 18%. We found none at In or H, or in a film.", "series": "Quadrupole couplings: pairs of H in oxygen vacancies in amorphous In–Ga–Zn oxide (In:Ga:Zn = 2:1:2)", "cell": {"name": "cell 4, site 117", "atoms_with_no_defect": "In28 Ga14 Zn28 O91", "side_Å": 12.72, "film's_density_g/cm³": 6.03}, "charge": "0", "hydrogen_is": "two H on metals", "metals_about_the_vacant_site_in_the_perfect_film": "In2Zn2", "atoms_within_4_Å_of_the_defect_or_described_below,_by_their_numbers_in_this_cell,_xyz_in_Å": "the vacant site: -0.72 -2.54 0.34; H 160: 0.00 0.00 0.00; H 161: -0.77 -2.54 0.00; In 0: 0.40 1.75 0.61; In 18: -0.36 -1.29 -1.41; In 26: 0.48 -3.96 -0.77; O 153: 1.38 -3.72 1.15; O 144: -0.50 -3.17 -2.49; Zn 49: 0.50 -2.58 2.63; O 90: -1.82 1.83 0.48; O 155: 1.85 -2.01 -1.10; O 114: 2.31 1.29 1.33; O 115: 0.45 -0.21 -2.96; Zn 42: -2.72 0.93 -0.94; O 100: 0.75 2.64 -1.36; Zn 47: -2.82 -3.42 2.41; O 87: -3.56 -3.03 -1.41; O 81: -2.28 -0.50 -2.18; O 111: -0.99 -3.36 3.42; O 109: -0.56 -5.86 -0.86; Zn 43: 0.20 1.75 -2.99; O 149: -3.24 -4.81 1.10; O 125: -0.46 2.21 2.65; O 79: 1.94 -1.36 2.57; O 154: -3.37 -1.61 2.43; Zn 56: -2.39 1.66 2.32; In 4: 2.98 -2.20 0.64; Zn 61: -2.32 -6.20 0.17", "nuclei": [{"nucleus": "²H of atom 160", "is": "an H on metal", "neighbours_(and_how_many_O_each_metal_has)": "In at 1.89 Å (5 O), In at 1.94 Å (4 O); nearest O at 2.62 and 2.94 Å", "C_Q_MHz": {"r²SCAN": 0.064, "LAK": 0.066, "HSE06": 0.066}, "η": {"r²SCAN": 0.09, "LAK": 0.09, "HSE06": 0.1}}, {"nucleus": "²H of atom 161", "is": "an H on metal", "neighbours_(and_how_many_O_each_metal_has)": "In at 1.93 Å (4 O), In at 2.05 Å (5 O); nearest O at 2.58 and 2.70 Å", "C_Q_MHz": {"r²SCAN": -0.027, "LAK": -0.028, "HSE06": -0.028}, "η": {"r²SCAN": 0.58, "LAK": 0.59, "HSE06": 0.6}}, {"nucleus": "¹⁷O of atom 144", "is": "the most changed O within 4 Å", "neighbours_(and_how_many_O_each_metal_has)": "In at 2.05 Å (6 O), In at 2.14 Å (5 O), In at 2.17 Å (4 O)", "from_the_defect_Å": 2.58, "in_the_perfect_film": "In at 2.14 Å (5 O), In at 2.15 Å (6 O), In at 2.18 Å (6 O), Ga at 2.28 Å (5 O)", "moved_from_there_Å": 0.32, "in_the_perfect_film_in_r²SCAN": {"C_Q_MHz": 3.03, "η": 0.32}, "C_Q_MHz": {"r²SCAN": 3.69, "LAK": 3.33, "HSE06": 3.95}, "η": {"r²SCAN": 0.86, "LAK": 0.92, "HSE06": 0.86}}, {"nucleus": "¹¹⁵In of atom 0", "is": "the nearest metal to an H on metal", "neighbours": "O at 2.10, 2.19, 2.22, 2.27 and 2.28 Å; H at 1.89 Å; nearest metal In at 3.24 Å", "from_the_defect_Å": 1.89, "in_the_perfect_film": "O at 2.05, 2.10, 2.15, 2.27 and 2.27 Å; nearest metal Zn at 3.21 Å", "moved_from_there_Å": 0.04, "in_the_perfect_film_in_r²SCAN": {"C_Q_MHz": 251, "η": 0.85}, "C_Q_MHz": {"r²SCAN": -113, "LAK": -113, "HSE06": -122}, "η": {"r²SCAN": 0.97, "LAK": 0.96, "HSE06": 0.9}}, {"nucleus": "¹¹⁵In of atom 18", "is": "the nearest metal to an H on metal", "neighbours": "O at 2.06, 2.17, 2.22 and 2.34 Å; H at 1.93 and 1.94 Å; nearest metal In at 2.88 Å", "from_the_defect_Å": 1.93, "in_the_perfect_film": "O at 2.11, 2.11, 2.13, 2.14 and 2.38 Å; nearest metal In at 3.03 Å", "moved_from_there_Å": 0.88, "in_the_perfect_film_in_r²SCAN": {"C_Q_MHz": -210, "η": 0.72}, "C_Q_MHz": {"r²SCAN": -216, "LAK": -216, "HSE06": -229}, "η": {"r²SCAN": 0.99, "LAK": 0.97, "HSE06": 0.94}}], "other_atoms_within_4_Å": {"columns": "the atom (and its neighbours), its distance from the defect in Å, C_Q in MHz in the perfect film in r²SCAN, the same here in r²SCAN, LAK and HSE06, and η here in r²SCAN", "rows": ["In 26 (5 O and 1 H, was 6 O) 2.05 147 147 147 155 0.42", "O 153 (In3Zn) 2.54 1.64 1.59 1.41 1.73 0.28", "Zn 49 (3 O, was 4 O) 2.59 -24.9 43.5 44.2 -44.6 0.95", "O 90 (InGaZn2, was InZn2) 2.62 4.16 -1.43 -1.46 1.44 1.00", "O 155 (In3Zn) 2.89 3.75 -3.37 -3.16 -3.54 0.74", "O 114 (In2Zn) 2.96 5.87 5.68 5.32 5.95 0.34", "O 115 (In2Zn) 3.00 4.29 3.15 2.87 3.34 0.90", "Zn 42 (4 O) 3.02 22.0 -22.3 -22.6 -23.5 0.17", "O 100 (In3Zn) 3.06 -1.74 -1.73 -1.60 -1.87 0.56", "Zn 47 (4 O) 3.07 14.3 25.0 25.7 25.7 0.74", "O 87 (Ga2Zn, was InGa2) 3.17 3.07 4.30 4.04 4.40 0.27", "O 81 (In2GaZn) 3.19 1.30 -1.82 -1.75 -1.91 0.79", "O 111 (In2Zn2) 3.20 2.29 2.16 2.03 2.26 0.58", "O 109 (In2GaZn) 3.44 0.88 1.04 0.94 1.17 0.60", "Zn 43 (4 O) 3.47 -24.6 -23.3 -23.3 -24.4 0.86", "O 149 (Zn3) 3.48 3.79 4.62 4.32 4.76 0.48", "O 125 (In3Zn) 3.48 -3.11 -2.70 -2.56 -2.89 0.69", "O 79 (InZn3) 3.50 -2.79 2.39 2.31 2.42 0.80", "O 154 (InGaZn) 3.50 4.58 4.12 3.80 4.29 0.39", "Zn 56 (4 O) 3.72 -24.8 34.1 34.6 34.7 0.71", "In 4 (6 O) 3.73 337 -348 -345 -368 0.79", "Zn 61 (4 O, was 5 O) 3.98 20.1 28.7 29.3 29.0 0.61"]}, "run_times": ["r²SCAN ground state, with core levels and field gradients, in VASP, 2 runs (161 to 162 atoms): 494 to 863 s each on 16 vCPUs (Intel Xeon).", "LAK ground state, with core levels and field gradients, in VASP (162 atoms): 1,105 s on 16 vCPUs (AMD EPYC).", "HSE06 ground state, with core levels and field gradients, in VASP (162 atoms): 3,127 s on 16 vCPUs (AMD EPYC)."]}